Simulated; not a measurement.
{"formula": "LaMnGeO5", "space_group": "P-1", "property": "refractive index and optical absorption", "method": {"name": "r²SCAN+U by independent particles, moved to HSE06's gap, without excitons, local fields, phonons or spin–orbit coupling", "program": "dft", "known_error": "We have no test on magnets, and in our tests on 54 other crystals with direct gaps over 1.2 eV, it missed the refractive index measured below the gap by 3% on average."}, "notes": ["In a magnet one shift for all transitions is crude, and those within an ion's own shell, which colour many such crystals, are missing. r²SCAN+U misplaces the f levels of La, so the transitions from or to them are unreliable.", "The onsets share the error of HSE06's gap. In our tests on 44 magnetic insulators of 3d metals, HSE06 missed the measured gap, mostly an edge of absorption, by 0.7 eV on average, and was usually too wide.", "The remaining notes are on the crystal's structure and ground state.", "In our tests on oxides, the gap in r²SCAN with a U missed measured ones by 0.5 eV on average, and was about as often too wide as too narrow.", "r²SCAN+U can choose the wrong magnetic order, or give one to a crystal that really has none."], "structure": {"cell": {"a": 5.725, "b": 5.745, "c": 6.999, "alpha": 105.99, "beta": 99.37, "gamma": 107.07}, "sites": [["La", "2i", 0.3493, 0.6896, 0.2228], ["Mn", "1a", 0, 0, 0], ["Mn", "1b", 0, 0, 0.5], ["Ge", "2i", 0.301, 0.6635, 0.7342], ["O", "2i", 0.0645, 0.6758, 0.8672], ["O", "2i", 0.0614, 0.9145, 0.2384], ["O", "2i", 0.2612, 0.3521, 0.5754], ["O", "2i", 0.3218, 0.8691, 0.5907], ["O", "2i", 0.426, 0.2585, 0.0659]], "relaxed_in": "r²SCAN+U (U = 1.7 eV on Mn)", "starting_structure": "a calculated one from the Open Quantum Materials Database"}, "values": {"refractive_index_at_long_wavelengths": 1.98, "electronic_permittivity": 3.94, "refractive_index_at_589_nm": 2.04, "refractive_index_at_589_nm_by_polarisation": {"at 33° from a": 1.94, "at 16° from b": 2.02, "at 4° from c": 2.14}, "birefringence_at_long_wavelengths": 0.17, "birefringence_at_589_nm": 0.206, "abbe_number": 24, "onset_of_direct_absorption_at_1_per_μm_eV": 3.21, "onset_above_band_gap_eV": 0.24, "onset_of_direct_absorption_at_10_per_μm_eV": 4.15, "direct_absorption_at_589_nm_per_μm": 0, "efficiency_of_an_ideal_solar_cell_0.5_μm_thick_by_direct_absorption_percent": 2.2}, "ground_state": {"method": "r²SCAN+U", "program": "dft", "energy_above_hull_meV_per_atom": 0, "magnetic_order": "antiferromagnetic"}, "notes_on_the_results": {"notes": ["Every transition is moved up by 1.45 eV, which makes the least direct gap 3.02 eV, as in HSE06. The band gap in HSE06 is 2.97 eV, and without phonons nothing is absorbed between the two.", "The transition across r²SCAN+U's least direct gap is forbidden or nearly so: its Kane energy 2|p|²/m is under 0.01 eV. No transition at that point up to 3.0 eV higher has a mean Kane energy of 1 eV.", "Some polarisation reaches 1 per μm at 3.14 eV, and at 4.16 eV all of them do, a spread of 1.02 eV. The first polarisation lies at 12° from b and the last at 10° from a, 61° apart. In between, the strongest absorption falls back to 1.7 per μm, at 3.88 eV.", "Up to 10 eV, the mean ε₂, smoothed, has peaks of 2.9 at 4.3 eV and 3.7 at 8.4 eV.", "Sunlight (AM1.5G) offers 2.0 mA/cm² above the band gap of 2.97 eV, of which a film 500 nm thick on a mirror, with no reflection at its front, absorbs 0.9. With only the radiative loss of a perfect absorber with that gap, a film's efficiency would be 2.2%."]}, "run_times": {"this_property": ["HSE06 single point with band energies (32 atoms, 18 k-points, bands at 7 k-points, spin-polarised): 3.6 min on 16 vCPUs (AMD EPYC).", "r²SCAN+U single point with independent-particle optics, 2 runs (32 atoms, 120 k-points, spin-polarised): 2.0 min (1 k-point for the optics, 113 empty bands) and 1.7 h (158 empty bands) on 16 vCPUs (AMD EPYC).", "Together these used 29 vCPU-hours."]}}